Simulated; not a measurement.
{"formula": "KAu4Sn2", "space_group": "I-4c2", "property": "relaxed structure and formation energy", "method": {"name": "r²SCAN", "program": "dft", "known_error": "On alloys and other crystals with few anions or none in our tests, it missed measured formation enthalpies by 0.05 eV per atom and volumes by 1.5% on average. Its competing phases and elements may have used any of our builds. Put on one zero, their energies agreed within 0.13 meV per atom in nine of ten, but about one magnetic run in fifty ended in another state."}, "notes": ["A learned potential took the relaxation's first steps, and DFT finished it. No distortion of lower symmetry was looked for, except any that an order of spins or orbitals brings, so the crystal may be unstable against one.", "The values with spin–orbit coupling rest on a further run, with no atom moved. All the others leave it out.", "The hull is built from a list of measured and predicted phases of these elements, in the same method. Most of those were relaxed by a learned potential and then loosely by DFT, which in a few left the potential's cell as it was.", "In our tests the cohesive energies of 22 transition metals missed by 0.4 eV per atom on average, and a compound carries its elements' errors in proportion.", "The states at the Fermi level are averaged over about 0.1 eV.", "The formation energy is relative to bcc K, fcc Au and grey Sn.", "Our list of phases has no other structure of this formula, so none was compared.", "r²SCAN puts grey tin, the reference for Sn, about 0.1 eV per atom too far below white tin, the metal (against the real difference in Mehl et al., arXiv:2010.07168). So a metal's formation energy can be about 0.1 eV too high for each Sn atom, as our fit to measured intermetallics also finds, with a wide scatter. That changes its energy above the hull only where elemental Sn is a competing phase."], "values": {"formation_energy_eV_per_atom": -0.232, "energy_above_hull_meV_per_atom": 23, "cohesive_energy_eV_per_atom": 3.24, "band_gap_eV": 0.0, "states_at_fermi_level_per_eV_per_atom": 0.3, "unenhanced_sommerfeld_coefficient_mJ_per_K2_per_mol_of_atoms": 0.71, "density_g_per_cm3": 10.68, "volume_Å3_per_atom": 23.64, "magnetic_order": "none", "formation_energy_with_spin_orbit_eV_per_atom": -0.229, "band_gap_with_spin_orbit_eV": 0.0, "states_at_fermi_level_with_spin_orbit_per_eV_per_atom": 0.3, "dimensions_of_bonding": 3, "is_polar": false, "nearest_neighbours_Å": {"Au–Au": 2.74, "Au–Sn": 2.75, "K–Au": 3.37}, "neighbours": {"K": "8 Au (4 at 3.37 and 4 at 3.60 Å), 8 Sn at 4.01 Å and 2 K at 4.11 Å", "Au": "4 Au (1 at 2.74, 1 at 2.87 and 2 at 3.04 Å), 4 Sn at 2.75 to 3.05 Å and 2 K at 3.37 and 3.60 Å", "Sn": "8 Au at 2.75 to 3.05 Å, 1 Sn at 3.65 Å and 4 K at 4.01 Å"}, "lowest_mixture_of_other_formulas": [{"formula": "KAu3Sn3", "space_group": "Pmmn", "share_of_atoms": 0.6, "formation_energy_eV_per_atom": -0.27, "structure_is_from": "the Materials Project"}, {"formula": "KAu5", "space_group": "P6/mmm", "share_of_atoms": 0.343, "formation_energy_eV_per_atom": -0.247, "structure_is_from": "the Materials Project"}, {"formula": "AuSn", "space_group": "P6_3/mmc", "share_of_atoms": 0.057, "formation_energy_eV_per_atom": -0.13, "structure_is_from": "the Materials Project"}], "energy_above_that_mixture_meV_per_atom": 23}, "measured": ["Measured at an unlisted temperature: a = 8.847 Å and c = 8.178 Å (Zeitschrift für Naturforschung B 33, 1077, 1978; COD 7209420). The relaxed volume is 3.4% larger. In the measured cell, the relaxed fractional coordinates put every atom within 0.05 Å of its measured place.", "Measured: volume 22.86 Å³/atom (diffraction)."], "structure": {"cell": {"a": 8.979, "c": 8.21}, "sites": [["K", "4a", 0, 0, 0.25], ["Au", "16i", 0.1411, 0.3395, 0.1659], ["Sn", "8h", 0.1436, 0.6436, 0]], "relaxed_in": "r²SCAN", "before_relaxation": {"source": "a measured one from the Crystallography Open Database", "space_group": "I-4c2", "cell": {"a": 8.847, "c": 8.178}, "sites": [["K", "4a", 0, 0, 0.25], ["Au", "16i", 0.1452, 0.3425, 0.1649], ["Sn", "8h", 0.144, 0.644, 0]]}}, "notes_on_the_results": {"notes": ["The relaxed crystal is itself among the listed phases, one from the Materials Project, and the Materials Project or the COD lists a sample in its space group.", "No lower state came from starting with parallel spins."]}, "run_times": {"relaxation_and_ground_state": ["r²SCAN single point, 4 runs (14 atoms): from 19 s (5×5×5 k-mesh, light settings) to 43 s (5×5×5 k-mesh, spin-polarised, light settings) on 4 vCPUs (AMD EPYC), summing to 1.8 min.", "r²SCAN relaxation, 2 runs (14 atoms): 21 s (5×5×5 k-mesh, 8 steps) and 26 s (256 k-points, 5 steps) on 16 vCPUs (AMD EPYC).", "r²SCAN single point with band energies (14 atoms, 144 k-points, bands at 95 k-points): 19 s on 16 vCPUs (AMD EPYC).", "r²SCAN single point with density of states (14 atoms, 4×4×4 k-mesh, 8×8×8 k-mesh for the density of states): 15 s on 16 vCPUs (AMD EPYC).", "r²SCAN+SOC single point with density of states (14 atoms, 4×4×4 k-mesh, 8×8×8 k-mesh for the density of states): 47 s on 16 vCPUs (AMD EPYC).", "Together these used 41 vCPU-minutes."]}}